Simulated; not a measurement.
{"material": "amorphous SiO₂/largely crystalline HfO₂ with an oxide layer of 50% Nb and 50% Tm", "family": "dipole layers between amorphous silica and largely crystalline hafnia", "design": {"dopant": "Tm", "codopant": "Nb", "share": 50}, "added_cations_1e14_per_cm2": {"Nb": 3.63, "Tm": 3.63}, "method": "Learned potentials made this structure. NEP89 quenched the two films, and PET-MAD relaxed them, and then, with every mass set to 25 u, melted the middle of the stack at 5000 K, held it at 3200 K for 4.5 ps, cooled it to 1400 K in 9 ps and then to 100 K, and relaxed it. r²SCAN in our DFT code at 500 eV (PAW, Γ point, dipole correction) then relaxed it for up to 12 steps, towards 0.12 eV/Å. Atoms tagged 0 stayed where the potentials put them, and those tagged 2 moved as one body. The undoped stacks' and crystalline oxides' values were calculated beforehand in our DFT code, with the same PAW files. A threshold shift is the vacuum step of a blank, which is the same stack with a layer of HfO₂, less this stack's. The learned potential is poor for open 4f shells, so it melted Lu in place of Tm, and only the DFT relaxation tells the two apart. There Tm is trivalent, with its 4f electrons held in the core, so their levels are left out of the gap.", "check_against_measurements": "This method missed its check: for six elements, differences between mean shifts were 0.32 V off, where 0.25 was allowed and predicting no change gives 0.44. That supports a large change's direction, and not its size. The other quantities are unchecked. No measured shift was compared for Nb. No measured shift was compared for Tm.", "limits": "There is no silicon channel, gate metal or fixed charge, and the layer was put at the interface by hand. The potentials have no explicit long-range electrostatics. PET-MAD's energies favour large dipoles more than r²SCAN's do, so it probably exaggerates differences between layers. The slab's free faces can set its gap. The melt's height is fixed by an assumed volume for each oxide, which the added thickness mostly repeats.", "note": "This is one small glass. Its step scatters from glass to glass by 0.6 to 1.2 V, depending on the layer, so only the mean of many is a prediction. A state's shares are as our DFT code divides it among the atoms, and another division would give other shares.", "caution": "Some of these results are doubtful; see the notes after them.", "zero_of_the_shifts": "The blank only adds HfO₂ to HfO₂, which should shift nothing, yet its vacuum step lies 0.26 ± 0.05 V from that of the stack with no layer, for an unknown cause. So the zero of these shifts is unsure by about that much, and those from the blank were mostly more negative than the measured ones. This layer's mean shift is negative from the blank and positive from the stack with no layer, so the calculation doesn't show which way it moves a threshold.", "threshold_shift_of_all_cells_V": {"mean": -0.153, "standard_error": 0.073, "cells": 128, "mean_from_the_stack_with_no_layer": 0.112}, "r2SCAN": {"vacuum_step_hafnia_less_silica_eV": -1.715, "slab_gap_eV": 3.22, "highest_filled_state_shares": {"Si": 0.0, "O": 0.94, "Hf": 0.05, "Tm": 0.0, "Nb": 0.0}, "lowest_empty_state_shares": {"Si": 0.01, "O": 0.34, "Hf": 0.03, "Tm": 0.0, "Nb": 0.61}, "threshold_shift_V": 0.343, "largest_force_left_eV_per_angstrom": 0.101, "dopants": {"Nb": {"effective_coordination_number": 4.36, "oxygen_bond_angstrom": 1.906, "share_of_its_oxygens_on_Si": 0.39, "share_of_its_oxygens_on_Hf": 0.56}, "Tm": {"effective_coordination_number": 4.69, "oxygen_bond_angstrom": 2.163, "share_of_its_oxygens_on_Si": 0.41, "share_of_its_oxygens_on_Hf": 0.47}}, "Si_O_Si_bridges": 42, "oxygens_on_one_Si": 12, "O_O_bonds": 0}, "structure_from_the_learned_potentials": {"cell_angstrom": [10.5, 10.5, 29.0], "elements": "Si Si Si O Si O Si O O O O Si Si Si Si O O Si O Si Si O O Si O Si O O Si O O Si O Si O Si Si O Si Si Si O O O O O O O O Si O O O O Si O O O O O O O O O O O O O O O O O O Hf Hf O O O O O O O O O Hf O O O O O O O O Hf O O O Hf O Hf O O Hf O Hf Hf Hf O O O Hf O O Hf Hf O O Hf O O Hf Hf O O O Hf Hf O O Hf Hf O Hf O O O O Hf Hf O O Hf O O Tm Tm O O Tm O O Nb Tm O O O Nb Nb O O O O Nb O O O O O", "tags": "101111000111011101011101101001101000010001110000010101001001000001010111211112112111222122212111221211221122222222112222112121111211212112121221111111111111111111111111", "positions_angstrom": [[4.569, 6.055, 10.285], [4.583, 10.281, 5.925], [5.75, 6.397, 12.978], [0.662, 1.305, 10.595], [0.053, 1.862, 11.998], [6.488, 2.245, 10.739], [7.96, 3.932, 8.311], [3.571, 0.845, 5.167], [2.392, 4.998, 7.429], [0.814, 3.224, 12.474], [5.768, 6.825, 9.479], [8.085, 2.316, 10.549], [2.43, 1.911, 5.684], [1.456, 10.424, 10.164], [0.548, 4.502, 13.441], [2.826, 0.515, 9.478], [4.439, 0.126, 7.528], [6.376, 1.116, 14.223], [9.932, 1.533, 7.183], [5.09, 2.928, 10.268], [3.993, 1.881, 12.886], [5.047, 4.51, 10.248], [4.771, 2.489, 8.706], [1.635, 10.37, 13.055], [1.101, 4.138, 14.978], [3.667, 1.329, 8.33], [3.189, 6.315, 9.517], [2.744, 3.464, 5.256], [8.448, 7.494, 6.482], [9.219, 7.517, 10.358], [1.846, 9.703, 11.575], [3.612, 7.319, 6.212], [1.784, 9.314, 14.206], [7.721, 10.218, 5.743], [0.664, 5.128, 5.563], [2.115, 6.365, 8.261], [6.062, 6.389, 7.951], [4.007, 2.448, 11.38], [2.249, 4.91, 5.804], [8.604, 1.15, 8.037], [9.87, 1.815, 5.58], [1.145, 5.92, 13.093], [0.558, 9.325, 9.331], [8.341, 3.812, 9.894], [9.361, 3.34, 5.242], [0.924, 1.578, 5.115], [7.606, 2.42, 7.852], [9.434, 7.773, 7.76], [8.337, 8.736, 5.441], [10.215, 7.867, 9.175], [4.711, 6.505, 7.09], [3.884, 4.94, 16.484], [7.852, 10.403, 7.356], [2.665, 1.096, 13.209], [9.651, 4.77, 5.986], [9.295, 4.494, 7.558], [0.745, 6.607, 9.025], [6.132, 10.405, 5.398], [3.072, 6.178, 5.156], [8.98, 2.23, 11.871], [4.128, 8.732, 5.626], [7.008, 7.414, 7.176], [8.808, 6.131, 5.651], [6.715, 4.896, 7.94], [2.352, 7.602, 7.222], [0.186, 0.654, 13.074], [8.712, 0.802, 5.0], [6.14, 4.053, 15.733], [2.51, 1.845, 7.311], [8.656, 1.068, 9.644], [9.672, 8.299, 15.97], [5.247, 0.866, 13.098], [8.616, 1.695, 23.927], [5.817, 6.088, 16.123], [7.807, 10.203, 20.009], [7.653, 5.986, 15.312], [2.256, 1.8, 19.569], [8.585, 3.446, 21.972], [10.433, 1.582, 20.425], [7.584, 1.691, 19.687], [0.931, 8.681, 24.0], [0.638, 7.275, 18.467], [9.635, 9.234, 20.107], [7.59, 5.082, 20.245], [4.74, 5.184, 22.456], [8.619, 8.688, 23.936], [8.583, 10.435, 21.98], [10.085, 3.302, 18.504], [5.86, 3.437, 22.16], [3.37, 1.688, 23.938], [8.588, 6.946, 21.971], [6.442, 8.194, 16.369], [0.615, 6.94, 22.171], [3.84, 5.107, 18.7], [1.928, 4.271, 17.981], [5.001, 6.584, 14.408], [3.371, 8.679, 23.927], [7.329, 6.937, 23.553], [3.127, 7.067, 18.797], [9.996, 5.192, 22.458], [5.029, 1.788, 20.382], [6.862, 7.581, 12.788], [7.324, 3.441, 23.553], [3.336, 6.917, 21.978], [6.561, 6.762, 19.861], [1.54, 6.768, 20.194], [9.996, 8.687, 22.469], [3.33, 10.44, 21.982], [3.331, 3.428, 21.973], [3.369, 5.175, 23.933], [9.996, 1.689, 22.465], [0.929, 1.69, 23.995], [0.926, 5.19, 23.99], [7.327, 10.439, 23.561], [8.992, 5.09, 18.719], [2.436, 4.934, 20.207], [0.608, 3.439, 22.174], [2.08, 10.435, 23.57], [6.18, 8.685, 23.984], [0.609, 10.437, 22.187], [6.403, 3.349, 19.865], [9.56, 8.541, 17.917], [6.175, 5.188, 23.982], [5.608, 1.385, 15.674], [8.616, 5.196, 23.923], [1.021, 3.35, 19.891], [4.015, 1.285, 18.75], [1.656, 8.673, 20.666], [9.961, 5.477, 16.884], [2.079, 6.931, 23.563], [2.351, 8.524, 17.636], [6.473, 8.732, 20.208], [4.739, 1.689, 22.462], [5.564, 6.283, 18.147], [6.177, 1.694, 23.985], [7.533, 3.79, 18.156], [4.897, 3.304, 18.363], [4.747, 8.683, 22.46], [1.177, 10.426, 19.933], [5.855, 10.438, 22.176], [8.24, 7.044, 18.624], [2.08, 3.435, 23.561], [5.861, 6.934, 22.162], [9.441, 7.766, 13.28], [7.958, 8.206, 14.647], [8.555, 6.465, 11.982], [3.083, 9.979, 18.868], [3.853, 9.199, 16.333], [8.623, 2.025, 17.732], [6.98, 10.182, 14.722], [5.639, 0.09, 18.039], [7.863, 4.082, 14.569], [0.706, 7.616, 14.333], [1.856, 6.936, 16.14], [10.385, 5.255, 20.28], [4.594, 6.49, 11.831], [1.203, 5.202, 16.536], [5.558, 9.848, 16.383], [0.746, 9.804, 17.987], [8.421, 10.272, 18.029], [7.199, 2.41, 13.811], [4.053, 3.035, 14.071], [4.395, 3.149, 15.924], [8.763, 3.098, 15.787], [5.092, 5.178, 20.34], [6.748, 5.088, 12.879], [9.384, 4.693, 13.444], [3.384, 1.924, 16.841]]}, "structure_after_r2SCAN": {"cell_angstrom": [10.5, 10.5, 29.0], "elements": "Si Si Si O Si O Si O O O O Si Si Si Si O O Si O Si Si O O Si O Si O O Si O O Si O Si O Si Si O Si Si Si O O O O O O O O Si O O O O Si O O O O O O O O O O O O O O O O O O Hf Hf O O O O O O O O O Hf O O O O O O O O Hf O O O Hf O Hf O O Hf O Hf Hf Hf O O O Hf O O Hf Hf O O Hf O O Hf Hf O O O Hf Hf O O Hf Hf O Hf O O O O Hf Hf O O Hf O O Tm Tm O O Tm O O Nb Tm O O O Nb Nb O O O O Nb O O O O O", "tags": "101111000111011101011101101001101000010001110000010101001001000001010111211112112111222122212111221211221122222222112222112121111211212112121221111111111111111111111111", "positions_angstrom": [[4.578, 6.048, 10.287], [4.583, 10.281, 5.925], [5.773, 6.336, 12.993], [0.671, 1.297, 10.588], [0.066, 1.852, 11.989], [6.497, 2.241, 10.733], [7.96, 3.932, 8.311], [3.571, 0.845, 5.167], [2.392, 4.998, 7.429], [0.836, 3.202, 12.48], [5.772, 6.825, 9.48], [8.094, 2.313, 10.548], [2.43, 1.911, 5.684], [1.464, 10.416, 10.158], [0.576, 4.446, 13.488], [2.833, 0.51, 9.478], [4.439, 0.126, 7.528], [6.39, 1.08, 14.25], [9.932, 1.533, 7.183], [5.097, 2.926, 10.269], [4.011, 1.866, 12.89], [5.068, 4.508, 10.24], [4.771, 2.489, 8.706], [1.642, 10.354, 13.044], [1.13, 4.064, 15.017], [3.667, 1.329, 8.33], [3.193, 6.308, 9.521], [2.744, 3.464, 5.256], [8.448, 7.494, 6.482], [9.252, 7.518, 10.376], [1.842, 9.681, 11.566], [3.612, 7.319, 6.212], [1.781, 9.32, 14.215], [7.721, 10.218, 5.743], [0.664, 5.128, 5.563], [2.115, 6.365, 8.261], [6.062, 6.389, 7.951], [4.025, 2.46, 11.397], [2.249, 4.91, 5.804], [8.604, 1.15, 8.037], [9.87, 1.815, 5.58], [1.165, 5.867, 13.143], [0.56, 9.329, 9.314], [8.343, 3.814, 9.894], [9.361, 3.34, 5.242], [0.924, 1.578, 5.115], [7.606, 2.42, 7.852], [9.434, 7.773, 7.76], [8.337, 8.736, 5.441], [10.222, 7.874, 9.171], [4.711, 6.505, 7.09], [3.871, 4.891, 16.525], [7.852, 10.403, 7.356], [2.688, 1.065, 13.185], [9.651, 4.77, 5.986], [9.295, 4.494, 7.558], [0.744, 6.606, 9.022], [6.132, 10.405, 5.398], [3.072, 6.178, 5.156], [8.995, 2.232, 11.863], [4.128, 8.732, 5.626], [7.008, 7.414, 7.176], [8.808, 6.131, 5.651], [6.715, 4.896, 7.94], [2.352, 7.602, 7.222], [0.199, 0.646, 13.065], [8.712, 0.802, 5.0], [6.139, 4.007, 15.764], [2.51, 1.845, 7.311], [8.662, 1.068, 9.641], [9.691, 8.261, 16.013], [5.271, 0.863, 13.109], [8.606, 1.65, 23.975], [5.812, 6.034, 16.155], [7.815, 10.151, 20.057], [7.664, 5.94, 15.368], [2.273, 1.762, 19.618], [8.576, 3.401, 22.02], [10.444, 1.538, 20.47], [7.601, 1.64, 19.749], [0.921, 8.636, 24.048], [0.649, 7.247, 18.533], [9.638, 9.184, 20.171], [7.61, 5.03, 20.29], [4.73, 5.139, 22.504], [8.61, 8.643, 23.984], [8.573, 10.39, 22.028], [10.096, 3.252, 18.565], [5.85, 3.392, 22.208], [3.36, 1.643, 23.987], [8.579, 6.901, 22.019], [6.429, 8.149, 16.394], [0.606, 6.895, 22.219], [3.854, 5.06, 18.757], [1.947, 4.206, 18.042], [5.028, 6.526, 14.428], [3.362, 8.634, 23.975], [7.32, 6.892, 23.601], [3.142, 7.02, 18.851], [9.986, 5.147, 22.506], [5.045, 1.734, 20.429], [6.895, 7.51, 12.816], [7.314, 3.396, 23.601], [3.327, 6.872, 22.027], [6.578, 6.711, 19.9], [1.551, 6.727, 20.25], [9.986, 8.642, 22.518], [3.32, 10.396, 22.03], [3.321, 3.383, 22.021], [3.36, 5.13, 23.981], [9.987, 1.644, 22.513], [0.919, 1.645, 24.043], [0.917, 5.145, 24.039], [7.318, 10.394, 23.609], [9.007, 5.035, 18.766], [2.453, 4.891, 20.266], [0.598, 3.394, 22.222], [2.071, 10.39, 23.618], [6.171, 8.64, 24.032], [0.599, 10.392, 22.235], [6.423, 3.297, 19.91], [9.574, 8.487, 17.96], [6.165, 5.143, 24.03], [5.612, 1.352, 15.697], [8.607, 5.151, 23.971], [1.036, 3.311, 19.947], [4.023, 1.244, 18.798], [1.672, 8.63, 20.718], [10.026, 5.414, 16.948], [2.07, 6.886, 23.611], [2.367, 8.484, 17.706], [6.486, 8.675, 20.267], [4.729, 1.644, 22.51], [5.581, 6.222, 18.187], [6.167, 1.649, 24.034], [7.55, 3.723, 18.21], [4.906, 3.26, 18.419], [4.738, 8.638, 22.508], [1.194, 10.383, 19.99], [5.845, 10.393, 22.224], [8.257, 6.988, 18.664], [2.07, 3.39, 23.609], [5.852, 6.889, 22.21], [9.466, 7.694, 13.328], [7.957, 8.15, 14.68], [8.611, 6.414, 11.994], [3.095, 9.938, 18.936], [3.839, 9.167, 16.385], [8.649, 1.957, 17.778], [6.962, 10.13, 14.739], [5.65, 0.052, 18.062], [7.878, 4.043, 14.618], [0.741, 7.589, 14.38], [1.882, 6.89, 16.193], [10.392, 5.213, 20.331], [4.622, 6.46, 11.842], [1.264, 5.138, 16.572], [5.546, 9.803, 16.411], [0.758, 9.758, 18.05], [8.428, 10.201, 18.084], [7.267, 2.346, 13.864], [4.059, 3.0, 14.1], [4.391, 3.099, 15.954], [8.774, 3.087, 15.858], [5.105, 5.14, 20.391], [6.752, 5.013, 12.922], [9.414, 4.632, 13.514], [3.397, 1.877, 16.884]]}, "notes_on_the_results": {"known_limit": "Where our DFT code holds a lanthanide's 4f shell in the core, it uses pslibrary's PAW files with an added f projector. That projector was set by agreement with VASP, so a repeat in VASP isn't wholly independent. "}, "run_times": ["melt and quench of 2 cells with the learned potential PET-MAD, 64 runs (168 atoms): 2,195 to 6,364 s each on 4 vCPUs (AMD EPYC, Intel Xeon).", "r²SCAN relaxation in our DFT code, 128 runs (168 atoms): 156 to 834 s each on 16 vCPUs (AMD EPYC, Intel Xeon).", "HSE06 single point in our DFT code, 4 runs (168 atoms): 662 to 961 s each on 16 vCPUs (AMD EPYC)."]}